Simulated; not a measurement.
{"formula": "Sn2Ta2O7", "space_group": "Fd-3m", "property": "relaxed structure and ground state", "method": {"name": "PBE+D3", "program": "dft", "in_general": "The crystal is relaxed with density functional theory in a plane-wave PAW code, using PBE+D3, with spin. That is PBE, a GGA functional, with the D3(BJ) correction for dispersion forces. DFT starts from a learned potential's guess (PET-MAD or PET-OMat) where that lies near the starting structure, and from the starting structure too where the guess goes far. A few collinear magnetic orders are tried wherever a moment survives, and the relaxation keeps the starting symmetry unless such an order lowers it. All this is at 0 K, for perfectly ordered crystals, without zero-point energy, spin–orbit coupling or a Hubbard U."}, "values": {"volume_Å3_per_atom": 13.77, "density_g_per_cm3": 7.8, "formation_energy_eV_per_atom": -2.24, "band_gap_eV": 1.5, "least_direct_gap_eV": 1.64, "magnetic_order": "none"}, "structure": {"origin_choice": 2, "cell": {"a": 10.66}, "sites": [["Sn", "16c", 0, 0, 0], ["Ta", "16d", 0.5, 0.5, 0.5], ["O", "8a", 0.125, 0.125, 0.125], ["O", "48f", 0.4372, 0.125, 0.125]], "relaxed_in": "PBE+D3", "starting_structure": "a calculated one from the Materials Project", "before_relaxation": {"space_group": "Fd-3m", "origin_choice": 2, "cell": {"a": 10.729}, "sites": [["Sn", "16c", 0, 0, 0], ["Ta", "16d", 0.5, 0.5, 0.5], ["O", "8a", 0.125, 0.125, 0.125], ["O", "48f", 0.438, 0.125, 0.125]]}}, "notes_on_the_results": {"notes": ["Relaxed Sn₂Ta₂O₇: space group Fd-3m, 22 atoms in the primitive cell, 13.77 Å³ per atom, 7.80 g/cm³", "Neighbours: Sn has 8 O (2 at 2.31 and 6 at 2.74 Å, the nearest two 180° apart). Ta has 6 O at 2.00 Å [TaO₆ octahedron]. O1 has 4 Sn at 2.31 Å. O2 has 2 Ta at 2.00 Å (141° apart) and 2 Sn at 2.74 Å. The shortest Sn–Sn distance is 3.77 Å, Sn–Ta 3.77 Å and Ta–Ta 3.77 Å.", "Formation energy: −2.240 eV per atom, from white Sn (space group I4_1/amd; PBE+D3 puts this form 49 meV per atom lower than grey Sn), bcc Ta (space group Im-3m) and O₂ molecules.", "Magnetism: no moments survive from a start with parallel spins.", "Band gap (PBE+D3): 1.50 eV, indirect, from L to Γ. The least direct gap is 1.64 eV, at L."]}, "run_times": {"this_calculation": ["PBE+D3 single point, 2 runs (22 atoms): 12 s (3×3×3 k-mesh, spin-polarised) and 12 s (5×5×5 k-mesh) on 4 vCPUs (Intel Xeon).", "PBE+D3 relaxation (22 atoms, 3×3×3 k-mesh, 5 steps): 6 s on 4 vCPUs (AMD EPYC).", "PBE+D3 single point with band energies, 3 runs (22 atoms, 3×3×3 k-mesh): from 6 s (bands at 8 k-points) to 11 s (bands at 6 k-points) on 4 vCPUs, summing to 24 s.", "s-dftd3, D3 dispersion energies at several volumes (22 atoms): 1 s on 4 vCPUs (Intel Xeon).", "Together these used 3.7 vCPU-minutes."]}}